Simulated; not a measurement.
{"material": "amorphous SiO₂/largely crystalline HfO₂ with an oxide layer of 75% B and 25% In", "family": "dipole layers between amorphous silica and largely crystalline hafnia", "design": {"dopant": "B", "codopant": "In", "share": 25}, "added_cations_1e14_per_cm2": {"B": 5.44, "In": 1.81}, "method": "Learned potentials made this structure. NEP89 quenched the two films, and PET-MAD relaxed them, and then, with every mass set to 25 u, melted the middle of the stack at 5000 K, held it at 3200 K for 4.5 ps, cooled it to 1400 K in 9 ps and then to 100 K, and relaxed it. r²SCAN at 500 eV (PAW, Γ point, dipole correction) then relaxed it for up to 12 steps, towards 0.12 eV/Å. Atoms tagged 0 stayed where the potentials put them, and those tagged 2 moved as one body. The undoped stacks' and crystalline oxides' values were calculated beforehand in the DFT code, with the same PAW files. A threshold shift is the vacuum step of a blank, which is the same stack with a layer of HfO₂, less this stack's.", "check_against_measurements": "This method missed its check: for six elements, differences between mean shifts were 0.32 V off, where 0.25 was allowed and predicting no change gives 0.44. That supports a large change's direction, and not its size. The other quantities are unchecked. No measured shift was compared for B. No measured shift was compared for In.", "limits": "There is no silicon channel, gate metal or fixed charge, and the layer was put at the interface by hand. The potentials have no explicit long-range electrostatics. PET-MAD's energies favour large dipoles more than r²SCAN's do, so it probably exaggerates differences between layers. The slab's free faces can set its gap. The melt's height is fixed by an assumed volume for each oxide, which the added thickness mostly repeats.", "note": "This is one small glass. Its step scatters from glass to glass by 0.6 to 1.2 V, depending on the layer, so only the mean of many is a prediction. A state's shares are as the DFT code divides it among the atoms, and another division would give other shares.", "zero_of_the_shifts": "The blank only adds HfO₂ to HfO₂, which should shift nothing, yet its vacuum step lies 0.26 ± 0.05 V from that of the stack with no layer, for an unknown cause. So the zero of these shifts is unsure by about that much, and those from the blank were mostly more negative than the measured ones. This layer's mean shift is negative from the blank and positive from the stack with no layer, so the calculation doesn't show which way it moves a threshold.", "threshold_shift_of_all_cells_V": {"mean": -0.153, "standard_error": 0.076, "cells": 126, "mean_from_the_stack_with_no_layer": 0.111}, "r2SCAN": {"vacuum_step_hafnia_less_silica_eV": -1.757, "slab_gap_eV": 3.586, "highest_filled_state_shares": {"Si": 0.0, "O": 0.95, "Hf": 0.04, "In": 0.0, "B": 0.01}, "lowest_empty_state_shares": {"Si": 0.01, "O": 0.48, "Hf": 0.12, "In": 0.36, "B": 0.02}, "threshold_shift_V": 0.231, "largest_force_left_eV_per_angstrom": 0.272, "dopants": {"B": {"effective_coordination_number": 2.92, "oxygen_bond_angstrom": 1.372, "share_of_its_oxygens_on_Si": 0.27, "share_of_its_oxygens_on_Hf": 0.53}, "In": {"effective_coordination_number": 4.56, "oxygen_bond_angstrom": 2.15, "share_of_its_oxygens_on_Si": 0.12, "share_of_its_oxygens_on_Hf": 0.75}}, "Si_O_Si_bridges": 46, "oxygens_on_one_Si": 4, "O_O_bonds": 0}, "structure_from_the_learned_potentials": {"cell_angstrom": [10.5, 10.5, 29.0], "elements": "Si Si O O Si O Si O Si Si O O O O O O Si O O Si O O Si O O O O O Si O O O O Si O O Si Si O O Si O Si Si O O Si Si O O O O O O Si O O O O O O O Si O O Si O Si Si O O Si O O O Hf Hf O Hf Hf O Hf Hf O O O O O O Hf O O O O O O O O O Hf Hf O O O Hf Hf O O O Hf O O O O Hf O Hf O O Hf Hf O Hf Hf Hf Hf O O O O O Hf O Hf O O O O O Hf O O O Hf In B B O B B O O O B In O O B O O O O O O", "tags": "10101111000111100010000110110000000110011110001110101001110001100001000111221222111212212211122122212112111212222121112212112121112222112121112211111111111111111111", "positions_angstrom": [[1.482, 4.602, 12.918], [3.743, 7.962, 6.255], [6.414, 2.912, 16.817], [6.683, 7.696, 8.15], [9.844, 4.921, 10.768], [1.217, 7.867, 9.57], [6.199, 10.086, 12.163], [2.719, 5.629, 9.324], [7.82, 4.75, 7.308], [2.595, 2.684, 7.584], [5.491, 1.182, 6.421], [2.413, 0.981, 12.651], [5.898, 4.839, 12.51], [6.912, 0.684, 13.124], [6.216, 10.19, 10.543], [7.615, 5.301, 8.826], [2.109, 6.927, 8.564], [10.08, 1.79, 8.42], [6.445, 6.52, 10.638], [6.416, 6.373, 9.034], [4.412, 10.348, 8.383], [3.906, 3.559, 7.903], [4.159, 0.345, 6.847], [6.953, 8.705, 12.42], [1.116, 9.118, 14.029], [9.396, 4.462, 7.144], [4.57, 2.545, 12.623], [4.081, 1.188, 10.532], [6.806, 7.455, 6.538], [1.114, 6.364, 7.432], [6.284, 1.548, 8.917], [2.072, 2.208, 9.02], [2.573, 7.153, 5.402], [4.028, 4.717, 9.024], [5.128, 5.672, 8.371], [0.041, 3.754, 9.926], [10.068, 7.745, 9.619], [6.64, 1.864, 7.352], [7.368, 5.939, 6.282], [3.044, 4.656, 12.437], [0.915, 1.539, 12.534], [0.407, 5.301, 11.934], [8.467, 8.159, 12.303], [9.496, 8.738, 6.61], [3.752, 9.564, 5.954], [1.523, 3.654, 6.911], [3.919, 1.125, 12.149], [0.55, 2.275, 9.599], [4.551, 4.093, 10.413], [0.493, 5.216, 5.215], [8.336, 4.527, 11.291], [6.892, 3.44, 7.075], [0.94, 3.069, 13.104], [9.544, 8.254, 8.171], [1.056, 6.641, 5.84], [9.78, 6.184, 9.79], [9.258, 8.424, 10.871], [0.457, 1.446, 10.976], [3.296, 7.754, 7.819], [2.926, 1.389, 6.693], [8.011, 1.134, 6.954], [8.149, 6.593, 12.641], [4.519, 4.057, 12.04], [10.473, 7.84, 5.657], [5.292, 7.533, 5.922], [9.605, 1.288, 6.926], [10.063, 10.273, 6.545], [5.225, 0.549, 9.598], [0.107, 3.94, 6.207], [7.954, 8.522, 6.068], [10.096, 2.412, 5.818], [7.176, 5.58, 11.793], [1.435, 4.606, 17.12], [8.592, 2.198, 20.176], [1.963, 4.019, 21.968], [8.683, 0.517, 23.35], [5.013, 4.122, 19.484], [4.681, 7.523, 21.775], [3.436, 0.52, 23.36], [6.097, 2.269, 22.25], [3.59, 5.584, 15.127], [9.961, 0.684, 19.593], [4.721, 1.565, 16.632], [9.934, 4.022, 21.764], [0.868, 2.186, 20.079], [9.932, 0.52, 21.768], [4.732, 2.273, 23.726], [7.601, 0.215, 15.337], [4.682, 0.523, 21.772], [0.85, 5.77, 22.25], [10.418, 0.552, 13.339], [0.707, 9.447, 20.077], [5.724, 2.124, 20.053], [9.931, 7.521, 21.765], [1.962, 7.522, 21.97], [7.063, 4.092, 19.144], [9.98, 2.272, 23.724], [7.54, 9.27, 23.774], [7.54, 5.765, 23.779], [7.378, 2.16, 18.564], [6.097, 9.27, 22.252], [3.455, 9.358, 20.123], [3.881, 2.978, 18.25], [2.289, 2.27, 23.785], [6.772, 7.624, 19.013], [8.108, 9.854, 17.008], [1.924, 7.56, 18.844], [2.29, 9.27, 23.784], [8.858, 9.196, 19.069], [3.434, 7.52, 23.362], [7.212, 0.519, 21.958], [4.682, 4.027, 21.774], [1.962, 0.52, 21.972], [6.218, 9.257, 20.148], [0.849, 2.269, 22.254], [5.672, 6.004, 20.151], [3.388, 4.387, 16.679], [3.215, 5.174, 19.489], [9.981, 9.266, 23.724], [8.686, 7.516, 23.351], [8.859, 4.454, 20.024], [7.539, 2.267, 23.773], [4.942, 0.188, 19.616], [2.237, 9.487, 18.562], [0.848, 9.269, 22.253], [3.704, 7.142, 19.879], [7.212, 4.02, 21.96], [1.387, 5.564, 14.24], [8.396, 6.412, 19.59], [10.098, 7.111, 17.477], [7.209, 7.518, 21.966], [3.434, 4.019, 23.361], [9.981, 5.767, 23.721], [8.685, 4.017, 23.349], [3.739, 0.262, 17.936], [8.881, 1.081, 17.893], [4.732, 5.77, 23.736], [4.631, 10.226, 12.58], [2.289, 5.77, 23.781], [10.195, 7.564, 19.364], [5.372, 4.954, 17.366], [0.355, 5.624, 20.135], [4.734, 9.272, 23.73], [6.095, 5.767, 22.257], [9.688, 5.254, 16.897], [6.536, 4.353, 16.852], [0.538, 10.098, 16.705], [4.795, 7.723, 18.454], [6.631, 0.571, 14.486], [1.706, 8.67, 15.14], [2.373, 7.523, 15.247], [1.743, 9.476, 16.31], [9.913, 9.764, 16.128], [2.461, 6.231, 14.82], [1.403, 3.99, 19.126], [9.695, 3.833, 18.385], [5.37, 0.75, 14.996], [10.439, 9.71, 13.627], [7.671, 4.961, 16.457], [9.378, 8.888, 13.405], [7.174, 8.141, 17.209], [0.757, 0.279, 17.894], [3.518, 2.756, 15.671], [6.286, 0.518, 18.006]]}, "structure_after_r2SCAN": {"cell_angstrom": [10.5, 10.5, 29.0], "elements": "Si Si O O Si O Si O Si Si O O O O O O Si O O Si O O Si O O O O O Si O O O O Si O O Si Si O O Si O Si Si O O Si Si O O O O O O Si O O O O O O O Si O O Si O Si Si O O Si O O O Hf Hf O Hf Hf O Hf Hf O O O O O O Hf O O O O O O O O O Hf Hf O O O Hf Hf O O O Hf O O O O Hf O Hf O O Hf Hf O Hf Hf Hf Hf O O O O O Hf O Hf O O O O O Hf O O O Hf In B B O B B O O O B In O O B O O O O O O", "tags": "10101111000111100010000110110000000110011110001110101001110001100001000111221222111212212211122122212112111212222121112212112121112222112121112211111111111111111111", "positions_angstrom": [[1.504, 4.494, 12.962], [3.743, 7.962, 6.255], [7.331, 3.159, 16.67], [6.683, 7.696, 8.15], [9.852, 4.903, 10.83], [1.232, 7.876, 9.563], [6.412, 10.166, 12.143], [2.715, 5.624, 9.322], [7.82, 4.75, 7.308], [2.595, 2.684, 7.584], [5.491, 1.182, 6.421], [2.551, 0.978, 12.66], [5.904, 4.902, 12.51], [7.277, 0.807, 12.918], [6.269, 10.142, 10.527], [7.615, 5.301, 8.826], [2.109, 6.927, 8.564], [10.08, 1.79, 8.42], [6.468, 6.554, 10.635], [6.416, 6.373, 9.034], [4.412, 10.348, 8.383], [3.906, 3.559, 7.903], [4.159, 0.345, 6.847], [7.17, 8.815, 12.518], [1.473, 9.057, 13.936], [9.396, 4.462, 7.144], [4.675, 2.585, 12.61], [4.148, 1.151, 10.556], [6.806, 7.455, 6.538], [1.114, 6.364, 7.432], [6.284, 1.548, 8.917], [2.072, 2.208, 9.02], [2.573, 7.153, 5.402], [4.028, 4.717, 9.024], [5.128, 5.672, 8.371], [0.048, 3.734, 9.985], [10.089, 7.745, 9.62], [6.64, 1.864, 7.352], [7.368, 5.939, 6.282], [3.019, 4.592, 12.391], [1.026, 1.453, 12.521], [0.375, 5.227, 12.07], [8.63, 8.155, 12.353], [9.496, 8.738, 6.61], [3.752, 9.564, 5.954], [1.523, 3.654, 6.911], [4.06, 1.151, 12.173], [0.557, 2.266, 9.606], [4.573, 4.112, 10.412], [0.493, 5.216, 5.215], [8.326, 4.525, 11.3], [6.892, 3.44, 7.075], [0.984, 2.961, 13.168], [9.544, 8.254, 8.171], [1.056, 6.641, 5.84], [9.823, 6.183, 9.866], [9.336, 8.456, 10.886], [0.546, 1.416, 10.973], [3.296, 7.754, 7.819], [2.926, 1.389, 6.693], [8.011, 1.134, 6.954], [8.196, 6.606, 12.623], [4.55, 4.089, 12.037], [10.473, 7.84, 5.657], [5.292, 7.533, 5.922], [9.605, 1.288, 6.926], [10.063, 10.273, 6.545], [5.265, 0.511, 9.594], [0.107, 3.94, 6.207], [7.954, 8.522, 6.068], [10.096, 2.412, 5.818], [7.195, 5.616, 11.789], [2.516, 4.938, 16.949], [9.537, 2.542, 20.001], [2.918, 4.338, 21.793], [9.638, 0.837, 23.175], [5.962, 4.467, 19.331], [5.637, 7.843, 21.6], [4.391, 0.839, 23.185], [7.052, 2.588, 22.074], [3.952, 5.739, 14.662], [10.931, 1.074, 19.415], [5.581, 1.888, 16.525], [10.889, 4.341, 21.589], [1.827, 2.506, 19.878], [10.888, 0.84, 21.593], [5.687, 2.592, 23.551], [8.309, 0.468, 15.068], [5.637, 0.843, 21.597], [1.805, 6.089, 22.075], [10.585, 0.383, 13.264], [1.568, 9.781, 19.857], [6.62, 2.432, 19.868], [10.886, 7.84, 21.59], [2.918, 7.841, 21.795], [8.009, 4.394, 18.927], [10.936, 2.592, 23.549], [8.496, 9.59, 23.599], [8.495, 6.085, 23.604], [8.246, 2.44, 18.427], [7.052, 9.589, 22.077], [4.307, 9.681, 19.967], [4.769, 3.426, 18.058], [3.245, 2.589, 23.61], [7.808, 7.961, 18.861], [8.815, 10.167, 16.785], [2.868, 7.869, 18.664], [3.246, 9.59, 23.609], [9.608, 9.287, 18.905], [4.39, 7.839, 23.187], [8.167, 0.839, 21.783], [5.637, 4.346, 21.599], [2.917, 0.839, 21.797], [7.117, 9.588, 20.003], [1.804, 2.589, 22.078], [6.638, 6.333, 19.972], [4.438, 4.815, 16.352], [4.194, 5.54, 19.402], [10.936, 9.585, 23.549], [9.641, 7.836, 23.176], [9.861, 4.718, 19.783], [8.494, 2.587, 23.598], [5.812, 0.464, 19.465], [3.098, 9.786, 18.373], [1.804, 9.588, 22.078], [4.666, 7.51, 19.712], [8.168, 4.339, 21.784], [1.537, 5.382, 14.396], [9.335, 6.657, 19.474], [10.992, 7.27, 17.332], [8.164, 7.837, 21.791], [4.39, 4.339, 23.186], [10.936, 6.086, 23.546], [9.64, 4.336, 23.174], [4.549, 0.646, 17.823], [9.709, 1.272, 17.801], [5.687, 6.09, 23.561], [4.884, 10.352, 12.684], [3.244, 6.09, 23.606], [11.092, 7.806, 19.164], [6.385, 5.3, 16.997], [1.333, 5.914, 19.963], [5.689, 9.592, 23.555], [7.05, 6.087, 22.082], [10.772, 5.444, 16.497], [7.548, 4.604, 16.593], [1.312, 10.341, 16.52], [5.752, 8.126, 18.308], [7.22, 0.721, 14.313], [2.098, 8.665, 15.057], [2.494, 7.412, 15.27], [2.429, 9.588, 16.094], [10.643, 10.075, 15.983], [2.696, 6.179, 14.732], [2.448, 4.34, 18.921], [10.729, 4.15, 18.148], [6.02, 0.844, 14.962], [10.728, 9.563, 13.601], [8.721, 5.091, 16.177], [9.694, 8.669, 13.458], [8.046, 8.395, 16.996], [1.62, 0.58, 17.649], [4.567, 3.149, 15.451], [7.129, 0.794, 17.829]]}, "run_times": ["melt and quench of 2 cells with the learned potential PET-MAD, 64 runs (164 atoms): 2,029 to 5,369 s each on 4 vCPUs (AMD EPYC, Intel Xeon).", "r²SCAN relaxation, 127 runs (164 atoms): 110 to 740 s each on 16 vCPUs (AMD EPYC, Intel Xeon).", "HSE06 single point, 4 runs (164 atoms): 589 to 679 s each on 16 vCPUs (AMD EPYC)."]}